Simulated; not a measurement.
{"formula": "KAg2IrBr8", "space_group": "P-1", "property": "Mössbauer parameters", "of": {"nucleus": "193Ir"}, "method": {"name": "r²SCAN+rVV10", "program": "dft", "known_error": "These runs use's own PAW data, which differ from the ground state's."}, "notes": ["Spin–orbit coupling is left out, which can move the gradients at and beside Ir. In our tests it moved some heavy elements' by next to nothing, and Bi's in Bi₂Se₃ by over half."], "caution": "The crystal's structure or ground state is in some doubt; see the notes after the results.", "structure": {"cell": {"a": 6.176, "b": 6.657, "c": 8.67, "alpha": 90.28, "beta": 96.38, "gamma": 109.62}, "sites": [["K", "1a", 0, 0, 0], ["Ag", "2i", 0.0092, 0.4799, 0.7533], ["Ir", "1b", 0, 0, 0.5], ["Br", "2i", 0.2327, 0.2524, 0.3229], ["Br", "2i", 0.2425, 0.7718, 0.4843], ["Br", "2i", 0.2648, 0.2248, 0.7213], ["Br", "2i", 0.2949, 0.6901, -0.0152]], "relaxed_in": "r²SCAN+rVV10", "starting_structure": "a calculated one from the Alexandria database"}, "values": {"sites": {"Ir": {"isomer_shift_mm_per_s": -1.59, "quadrupole_splitting_mm_per_s": -1.9, "Vzz_1e21_V_per_m2": -12.0, "asymmetry": 0.38, "Vzz_axis": "at 74° to its shortest bond (to Br)"}}}, "ground_state": {"method": "r²SCAN+rVV10", "program": "dft", "energy_above_hull_meV_per_atom": 38, "magnetic_order": "none"}, "notes_on_the_results": {"notes": ["The parameters are for atoms at rest. Velocities are for the γ ray of 73 keV. The splitting has the sign of eQVzz, for the ground level's tabulated quadrupole moment Q of +751 mb (Stone, IAEA, INDC(NDS)-0833, 2021).", "By Löwdin's projections in the DFT code, Ir's d orbitals hold 7.73 electrons, and dxy + dx²−y² − (dxz + dyz)/2 − dz² is −0.15, with z along the axis of Vzz. These counts move charge from anions to cations, so they compare only between sites with like neighbours, and to about 0.03 electron. A positive imbalance makes Vzz more positive, but uneven p orbitals, which aren't counted, often outweigh it.", "The isomer shift is against Ir metal, from the density at the nucleus by a straight line that is fitted to the measured shifts of 7 sites. So few sites make the known error itself unsure, and five of them are complex ions, which we calculated in salts of our own choice.", "The remaining notes are on the crystal's structure and ground state.", "In our runs, under 1% of the halogen-rich crystals that began from a measured structure were metals without moments. So the real crystal may distort, split its valences or take moments, and have a gap, though HSE06 seldom opened one in such a metal's own structure."]}, "run_times": {"this_property": ["r²SCAN+rVV10 single point with electric field gradients (12 atoms, 576 k-points): 2.3 min on 16 vCPUs (Intel Xeon).", "r²SCAN+rVV10 single point with electric field gradients on a coarser k-mesh as a check (12 atoms, 288 k-points): 1.9 min on 4 vCPUs (Intel Xeon).", "r²SCAN+rVV10 single point (12 atoms, 288 k-points): 54 s on 16 vCPUs (Intel Xeon).", "Together these used 59 vCPU-minutes."]}}